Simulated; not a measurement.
{"material": "amorphous Si₅₀B₂₅Na₂₅ oxide", "nominal_atomic_percent": {"B": 10.0, "Na": 10.0, "O": 60.0, "Si": 20.0}, "how_its_cells_were_made": "The learned potential PET-MAD-S 1.6 cooled 6 melts of about 100 atoms (starting temperature 3900 to 4400 K) at 110 to 120 K/ps, with its pressure corrected to DFT's, to 45% of their starting temperature, and then to 300 K in a few ps. VASP, in r²SCAN+rVV10 without spin, then relaxed each glass's atoms and volume at 0 K. Springs kept the hot anions from pairing. So fast a quench leaves more disorder than a real glass has, and the composition may really crystallise or unmix.", "cell": "Number 6 of 6. One cell's values scatter about the glass's.", "atoms_in_the_cell": {"B": 10, "Na": 10, "O": 60, "Si": 20}, "structure": {"method": "A learned potential's quench, last relaxed in r²SCAN+rVV10 by our DFT code.", "cubic_cell_side_angstrom": 11.387, "positions_angstrom": {"B": [[2.8, 5.56, 2.32], [4.69, 3.85, 8.66], [10.54, 4.95, 4.4], [1.34, 5.12, 0.47], [0.84, 10.26, 1.14], [5.43, 9.84, 10.02], [8.84, 3.31, 5.01], [9.49, 10.04, 8.72], [6.79, 9.04, 6.19], [7.61, 6.1, 1.53]], "Na": [[4.91, 4.22, 1.07], [5.3, 7.25, 0.67], [2.86, 8.67, 2.47], [1.23, 3.05, 3.16], [5.83, 5.95, 7.13], [11.36, 8.13, 3.39], [4.02, 8.62, 5.25], [0.03, 0.49, 9.78], [1.94, 11.11, 3.84], [10.07, 0.39, 1.93]], "O": [[0.09, 10.99, 0.33], [5.54, 10.78, 9.03], [1.19, 4.4, 7.92], [0.69, 9.91, 2.43], [7.74, 11.27, 10.76], [10.23, 3.6, 0.71], [7.53, 3.15, 4.68], [6.32, 0.67, 4.13], [2.13, 9.77, 0.6], [8.38, 9.23, 0.9], [1.35, 2.44, 9.71], [0.16, 1.24, 3.87], [6.43, 10.35, 6.58], [2.26, 5.15, 3.55], [3.77, 4.93, 8.31], [5.66, 4.24, 9.64], [10.56, 9.62, 7.99], [9.61, 2.27, 5.4], [6.0, 7.99, 6.27], [5.71, 0.32, 1.63], [7.21, 1.94, 9.14], [10.65, 9.22, 5.37], [2.52, 5.7, 6.1], [6.11, 2.42, 0.06], [9.01, 9.23, 9.7], [3.87, 10.05, 7.22], [4.22, 10.38, 3.55], [2.36, 4.66, 1.27], [1.43, 4.94, 10.52], [9.41, 4.58, 5.05], [7.21, 7.29, 2.19], [8.15, 3.95, 10.44], [8.11, 9.03, 5.73], [4.29, 9.59, 10.69], [6.48, 9.04, 10.44], [9.57, 1.72, 10.29], [9.29, 11.21, 4.4], [9.02, 5.87, 1.66], [1.98, 7.68, 4.4], [3.63, 6.52, 2.03], [6.73, 9.72, 3.0], [5.98, 2.74, 2.56], [3.95, 2.63, 9.16], [9.01, 11.33, 8.52], [4.86, 1.03, 6.94], [2.98, 0.55, 10.57], [3.03, 3.09, 6.54], [9.14, 8.79, 3.33], [5.44, 3.54, 7.42], [8.19, 1.54, 1.62], [0.11, 5.78, 4.91], [6.72, 5.42, 0.89], [10.96, 0.28, 6.33], [10.59, 3.96, 9.52], [2.11, 9.82, 9.28], [2.32, 0.68, 8.08], [0.23, 5.75, 1.04], [1.42, 9.9, 6.71], [4.98, 2.76, 4.93], [10.72, 4.44, 3.11]], "Si": [[4.58, 2.55, 6.47], [6.28, 2.3, 4.08], [9.6, 3.32, 10.63], [2.43, 10.46, 7.83], [7.83, 8.76, 2.36], [2.74, 1.63, 9.37], [9.19, 9.62, 4.72], [1.74, 6.17, 4.74], [5.63, 10.95, 3.1], [7.93, 9.67, 10.83], [5.23, 10.94, 7.43], [0.8, 3.96, 9.41], [11.22, 10.1, 6.6], [10.4, 0.95, 4.92], [8.32, 0.89, 9.65], [2.64, 4.55, 7.21], [10.31, 4.94, 1.61], [2.82, 10.31, 10.67], [6.74, 3.18, 10.17], [6.65, 1.68, 1.43]]}}, "density": {"method": "The volume that VASP's r²SCAN+rVV10 gave after the learned potential's quench.", "known_error": "It was 4% from the measured density (root mean square) in 45 oxide glasses and dense films.", "g_per_cm3": 2.09}, "thermal_conductivity": {"method": "Calculated by the harmonic theory of Allen and Feldman, in r²SCAN+rVV10 without spin, by our plane-wave PAW DFT code. That relaxed the cell's atoms again at its volume, to 0.003 eV/Å, and found its force constants by perturbation theory, at 500 eV and Γ. They were interpolated to 4×4×4 wavevectors, with the long-ranged forces of the Born charges. A mode's diffusivity sums its couplings to the others by the heat flux, and we gave that sum's delta function a Gaussian's standard deviation of 1.5 meV, which is four spacings of the lower half of the modes. The modes have Bose–Einstein statistics, and the structure is frozen at every temperature. Anharmonicity, the long free paths of sound waves, any electrons' heat and a film's interfaces are left out.", "known_error": "It usually reads low, and it failed its check on films. For about 55 bulk oxide glasses at room temperature, it gave a median 0.8 of the measured value, and 0.65 to 1.1 for eight in ten. About a quarter of those were measured as diffusivities, which we multiplied by our own heat capacities. For 19 oxide and nitride films the median was 0.8 too, but that range was 0.5 to 1.6, and it predicted the changes between one laboratory's films no better than assuming none. In–Zn and In–Ga–Zn oxides read 0.45 to 0.75, and no oxide of Hf or Zr could be checked. Other temperatures are nearly unchecked, and the cold values can be much lower still, as Si₃N₄'s was at 100 K.", "cautions": ["Some of these results are doubtful; see the notes after them."], "at_300_k_w_per_m_k": 0.61, "along_x_y_and_z_at_300_k_w_per_m_k": [0.745, 0.411, 0.673], "by_temperature_w_per_m_k": {"100 K": 0.338, "150 K": 0.444, "200 K": 0.517, "250 K": 0.569, "300 K": 0.61, "400 K": 0.667, "500 K": 0.705, "600 K": 0.73}, "notes_on_the_results": {"cautions": ["In this cell, some interpolated modes away from Γ are imaginary, and are left out."]}}, "dielectric_response": {"method": "Perturbation theory in r²SCAN+rVV10 by our DFT code, on a shifted 2×2×2 mesh, with the ions' part from the harmonic modes at Γ. One soft mode can dominate that part in a cell.", "known_error": "These weren't themselves checked against measurements. In 356 oxide cells both constants were a median 2% above those of a method in VASP, whose static constant erred by about 25% against measured oxides. That one was 1.6 to 1.8 times too high for five of nine films with much La or Zr, and only 0.4 to 0.6 of the four highest measured constants, those of Nb₂O₅, SrTa₂O₆, LaLuO₃ and a bismuth borate.", "electronic_dielectric_constant": 2.1, "static_dielectric_constant": 4.74, "mean_born_charges_e": {"B": 2.1, "Na": 1.07, "O": -1.54, "Si": 3.03}}, "run_times": ["r²SCAN+rVV10 relaxation, perturbation theory with a field and Allen–Feldman sums in our DFT code (100 atoms): 503 s on 16 vCPUs (AMD EPYC)."]}